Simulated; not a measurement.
{"formula": "InGaSe2", "space_group": "I4/mcm", "property": "vacancy", "of": {"defect": "Ga vacancy", "charge": 0}, "method": {"name": "r²SCAN+rVV10 supercell, relaxed in a fixed cell", "program": "dft", "known_error": "In 25 pure metals the vacancy's energy was 0.3 eV from the measured one on average and up to 1.1 eV off; no alloy or metallic compound was checked, and of magnetic compounds only two oxides, whose O vacancies were 0.3 and 0.9 eV too high."}, "notes": ["The remaining notes are on the crystal's structure and ground state.", "A real form can lie above another if it is made at high pressure or temperature. DFT can also misrank two forms, as r²SCAN puts rutile above anatase, and hcp Co above bcc."], "caution": "The crystal's structure or ground state is in some doubt; see the notes after the results.", "structure": {"cell": {"a": 8.016, "c": 6.296}, "sites": [["In", "4a", 0, 0, 0.25], ["Ga", "4b", 0, 0.5, 0.25], ["Se", "8h", 0.1632, 0.6632, 0]], "relaxed_in": "r²SCAN+rVV10", "starting_structure": "a calculated one from the Materials Project"}, "values": {"formation_energy_with_its_atom_put_in_its_element_eV": null, "element_as": null, "change_of_net_moment_muB": null}, "ground_state": {"method": "r²SCAN+rVV10", "program": "dft", "energy_above_hull_meV_per_atom": 86, "magnetic_order": "none"}, "notes_on_the_results": {"notes": ["Its energy isn't settled. The crystal itself has a lower form, into which the defect lets it relax. With the atom put back, the supercell of 48 atoms relaxes to 35 meV per atom under the crystal, or 1.68 eV in all. There In has moved furthest, by 1.51 Å, and to within 0.1 Å the space group is I4cm. In a supercell of 48 atoms that repeats every 11.0 Å, the calculation gave 3.69 eV for the vacancy, against α-Ga (space group Cmce). The vacancy is set against the supercell relaxed without it, which lies 1.68 eV under the undistorted crystal. A lone vacancy's energy in this crystal may be very different, so nothing here counts as a value. A learned potential (PET-OMat) finds the crystal itself ready to distort, as DFT does, so DFT started from the undistorted crystal. Other minima weren't looked for, and one may be lower.", "The remaining notes are on the crystal's structure and ground state.", "Another structure of this formula, one from the Materials Project in space group I4/mcm too but with its atoms arranged differently, lies 47 meV per atom below the crystal.", "The ground state's bands, in r²SCAN+rVV10, touch or overlap only slightly, and that functional can close a real gap."]}, "run_times": {"this_property": ["The learned potential PET-OMat, relaxations of a supercell with a vacancy (47 atoms, 1 defect position): 46 s on 16 vCPUs (AMD EPYC).", "r²SCAN+rVV10 relaxation in a fixed cell, 2 runs (16 k-points, 11 steps): 77 s (48 atoms) and 82 s (47 atoms) on 16 vCPUs (AMD EPYC).", "r²SCAN+rVV10 single point, 3 runs: from 39 s (8 atoms, 810 k-points) to 1.9 min (48 atoms, 135 k-points) on 16 vCPUs (AMD EPYC), summing to 4.3 min.", "r²SCAN+rVV10 single point (8 atoms, 96 k-points): 8 s on 4 vCPUs (AMD EPYC).", "Together these used 2.1 vCPU-hours.", "Its runs, timed or not, include those on the perfect crystal, but not any shared ones behind its element's energy."]}}